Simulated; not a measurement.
{"formula": "Mn2Pd5Pt2", "space_group": "P-1", "property": "relaxed structure and formation energy", "method": {"name": "r²SCAN", "program": "dft", "known_error": "On magnetic metals in our tests, it missed measured formation enthalpies by 0.08 eV per atom and volumes by 2% on average. Its competing phases and elements may have used any of our builds. Put on one zero, their energies agreed within 0.13 meV per atom in nine of ten, but about one magnetic run in fifty ended in another state."}, "notes": ["A learned potential took the relaxation's first steps, and DFT finished it. No distortion of lower symmetry was looked for, except any that an order of spins or orbitals brings, so the crystal may be unstable against one.", "The values with spin–orbit coupling rest on a further run, with no atom moved and the spins started along c. All the others leave it out.", "The hull is built from a list of measured and predicted phases of these elements, in the same method. Most of those were relaxed by a learned potential and then loosely by DFT, which in a few left the potential's cell as it was.", "In our tests the cohesive energies of 22 transition metals missed by 0.4 eV per atom on average, and a compound carries its elements' errors in proportion.", "The states at the Fermi level are averaged over about 0.1 eV.", "A label such as Pd1 counts that element's sites, in the structure's order.", "The formation energy is relative to antiferromagnetic δ-Mn (lower in r²SCAN than its usual form), fcc Pd (ferromagnetic in r²SCAN, unlike the real metal; the moments lower that metal by about 10 meV per Pd atom) and fcc Pt.", "Our list of phases has no other structure of this formula, so none was compared.", "r²SCAN can give a metal moments that are too large, or that the real one lacks, and can choose the wrong order."], "structure": {"cell": {"a": 4.771, "b": 4.823, "c": 6.137, "alpha": 83.43, "beta": 75.33, "gamma": 80.13}, "sites": [["Mn", "2i", 0.1238, 0.215, 0.5588], ["Pd", "1a", 0, 0, 0], ["Pd", "2i", 0.2228, 0.4489, 0.1154], ["Pd", "2i", 0.4392, 0.8942, 0.2265], ["Pt", "2i", 0.3202, 0.6658, 0.6615]], "relaxed_in": "r²SCAN", "before_relaxation": {"source": "a calculated one from the Alexandria database", "space_group": "P-1", "cell": {"a": 4.805, "b": 4.872, "c": 6.162, "alpha": 83.43, "beta": 75.37, "gamma": 79.69}, "sites": [["Mn", "2i", 0.1238, 0.2193, 0.5588], ["Pd", "1a", 0, 0, 0], ["Pd", "2i", 0.2235, 0.4488, 0.116], ["Pd", "2i", 0.4379, 0.8957, 0.2282], ["Pt", "2i", 0.3179, 0.6669, 0.6611]]}}, "values": {"formation_energy_eV_per_atom": -0.345, "energy_above_hull_meV_per_atom": 30, "cohesive_energy_eV_per_atom": 4.6, "band_gap_eV": 0.0, "states_at_fermi_level_per_eV_per_atom": 0.81, "unenhanced_sommerfeld_coefficient_mJ_per_K2_per_mol_of_atoms": 1.9, "density_g_per_cm3": 12.77, "volume_Å3_per_atom": 14.91, "magnetic_order": "antiferromagnetic", "kind_of_order_is_decided_in_this_method": true, "net_moment_μB_per_formula_unit": 0.0, "formation_energy_with_spin_orbit_eV_per_atom": -0.337, "band_gap_with_spin_orbit_eV": 0.0, "states_at_fermi_level_with_spin_orbit_per_eV_per_atom": 0.82, "dimensions_of_bonding": 3, "is_polar": false, "nearest_neighbours_Å": {"Mn–Pd": 2.68, "Mn–Pt": 2.7, "Pd–Pt": 2.72}, "neighbours": {"Mn": "6 Pd at 2.68 to 2.79 Å, 4 Pt at 2.70 to 2.78 Å and 2 Mn at 2.80 and 2.89 Å [cuboctahedron]", "Pd1": "2 Mn at 2.74 Å, 8 Pd at 2.74 to 2.80 Å and 2 Pt at 2.75 Å [cuboctahedron]", "Pd2": "3 Pt (1 at 2.72, 1 at 2.80 and 1 at 2.81 Å), 2 Mn at 2.74 and 2.78 Å and 7 Pd at 2.76 to 2.81 Å [cuboctahedron]", "Pd3": "3 Mn (1 at 2.68, 1 at 2.69 and 1 at 2.79 Å), 3 Pt (1 at 2.73, 1 at 2.80 and 1 at 2.83 Å) and 6 Pd at 2.74 to 2.81 Å [cuboctahedron]", "Pt": "4 Mn at 2.70 to 2.78 Å, 7 Pd at 2.72 to 2.83 Å and 1 Pt at 2.74 Å [cuboctahedron]"}, "lowest_mixture_of_other_formulas": [{"formula": "MnPdPt2", "space_group": "P4/mmm", "share_of_atoms": 0.444, "formation_energy_eV_per_atom": -0.466, "structure_is_from": "Alexandria"}, {"formula": "Mn3Pd11", "space_group": "Cmmm", "share_of_atoms": 0.389, "formation_energy_eV_per_atom": -0.321, "structure_is_from": "our own calculations"}, {"formula": "MnPd5", "space_group": "Cmmm", "share_of_atoms": 0.167, "formation_energy_eV_per_atom": -0.261, "structure_is_by_analogy": true}], "energy_above_that_mixture_meV_per_atom": 30}, "run_times": {"relaxation_and_ground_state": ["The learned potential PET-OMat, first guess at the structure, which DFT may not use (9 atoms): 7 s on 4 vCPUs (AMD EPYC).", "r²SCAN single point (9 atoms, 75 k-points, spin-polarised): 20 s on 4 vCPUs (AMD EPYC).", "r²SCAN single point, 26 runs (spin-polarised): from 13 s (9 atoms, 280 k-points, light settings) to 71 s (18 atoms, 336 k-points) on 16 vCPUs (AMD EPYC), summing to 11 min.", "r²SCAN relaxation, 3 runs (spin-polarised, 5 steps): from 32 s (9 atoms, 300 k-points) to 1.8 min (18 atoms, 336 k-points) on 16 vCPUs (AMD EPYC), summing to 3.4 min.", "r²SCAN single point with band energies, 2 runs (18 atoms, 336 k-points, bands at 240 k-points, spin-polarised): 2.0 to 2.2 min each on 16 vCPUs (AMD EPYC).", "r²SCAN single point with density of states (18 atoms, 75 k-points, 600-point k-mesh for the density of states, spin-polarised): 67 s on 16 vCPUs (AMD EPYC).", "r²SCAN+SOC single point with density of states (18 atoms, 75 k-points, 600-point k-mesh for the density of states): 4.1 min on 16 vCPUs (AMD EPYC).", "Together these used 6.5 vCPU-hours."]}}